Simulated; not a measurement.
{"formula": "IrAsS4", "space_group": "C2/m", "property": "surface energy and band edges", "of": {"face": "(1 0 0)", "termination": "S, with S at 0.10 Å and IrAs at 1.34 Å beneath it as cut"}, "method": {"name": "r²SCAN+rVV10 on a slab, with HSE06 for the band edges that are marked so", "program": "dft", "known_error": "In our tests on ten faces, ionisation energies were on average 0.4 eV off in HSE06 and 0.8 in r²SCAN, and up to 1.1 and 1.7 too low (MgO), and seven faces' affinities 0.3 and 0.4 eV off on average, and up to 0.9 and 1.2; the surface energy is untested."}, "notes": ["Layers, chains or molecules can stay where the learned potential left them, with forces under the limit, so the outer atoms' moves are unsure.", "The cut breaks no bond between nearest neighbours.", "The slab is bare and stoichiometric. A learned potential (PET-OMat) chose its cut and starting positions, from which r²SCAN+rVV10 relaxed it, with its middle held. A reconstruction may have been missed.", "The values leave out spin–orbit coupling."], "caution": "The crystal's structure or ground state is in some doubt; see the notes after the results.", "values": {"surface_energy_J_per_m2": 0.18, "cleavage_energy_meV_per_A2": 22.2, "ionisation_energy_eV": 6.01, "electron_affinity_eV": 5.66, "ionisation_energy_hse06_eV": 6.39, "electron_affinity_hse06_eV": 5.47, "gap_at_face_eV": 0.35, "tensile_surface_stress_averaged_over_directions_N_per_m": 0.2, "outer_atoms_move_out_from_slab_middle_A": {"S": 0.01}}, "structure": {"cell": {"a": 12.405, "b": 3.495, "c": 5.981, "beta": 117.17}, "sites": [["Ir", "2a", 0, 0, 0], ["As", "2d", 0, 0.5, 0.5], ["S", "4i", 0.1213, 0, 0.7916], ["S", "4i", 0.3877, 0, 0.7281]], "relaxed_in": "r²SCAN+rVV10", "starting_structure": "a calculated one from the Alexandria database", "slab": {"atoms": 24, "thickness_A": 22.1, "surface_cell": {"a": 3.5, "b": 5.98, "gamma": 90.0}}}, "ground_state": {"method": "r²SCAN+rVV10", "program": "dft", "energy_above_hull_meV_per_atom": 9, "magnetic_order": "none"}, "notes_on_the_results": {"notes": ["The band edges in HSE06 rest on its gap for the crystal, of 0.92 eV. In our tests on eight semiconductors of Ru or Ir, HSE06's gaps were 0.3 eV wider than measured on average, and r²SCAN's were the nearer in six.", "The remaining notes are on the crystal's structure and ground state.", "In r²SCAN+rVV10, a gap as narrow as this crystal's is often half the real one, or less."]}, "run_times": {"this_property": ["The learned potential PET-OMat, first guess at the structure, which DFT may not use (6 atoms): 11 s on 4 vCPUs (AMD EPYC).", "The learned potential PET-OMat, screening and relaxations of candidate slabs (at most 128 atoms, 14 faces): 3.1 min on 16 vCPUs (AMD EPYC).", "r²SCAN+rVV10 relaxation in a fixed cell, 2 runs (28 k-points, cell with vacuum): 12 s (24 atoms, 2 steps) and 16 s (18 atoms, 5 steps) on 16 vCPUs (AMD EPYC).", "r²SCAN+rVV10 single point, 2 runs (45 k-points, cell with vacuum): 9 s (18 atoms) and 13 s (24 atoms) on 16 vCPUs (AMD EPYC).", "r²SCAN+rVV10 single point, 2 runs: 13 s (18 atoms, 15 k-points, cell with vacuum) and 15 s (6 atoms, 315 k-points) on 4 vCPUs (AMD EPYC).", "r²SCAN+rVV10 single point with band energies (24 atoms, 45 k-points, bands at 37 k-points, cell with vacuum): 18 s on 16 vCPUs (AMD EPYC).", "r²SCAN+rVV10 single point with band energies, 2 runs (6 atoms, bands at 1 k-point): 8 s (135 k-points) and 9 s (225 k-points) on 4 vCPUs (AMD EPYC).", "HSE06 single point with band energies (6 atoms, 135 k-points, bands at 9 k-points): 20 s on 16 vCPUs (AMD EPYC).", "HSE06 single point (6 atoms, 135 k-points): 34 s on 16 vCPUs (AMD EPYC).", "HSE06 single point (18 atoms, 15 k-points, cell with vacuum): 23 s on 16 vCPUs (AMD EPYC).", "Together these used 92 vCPU-minutes."]}}